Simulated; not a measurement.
{"formula": "Ba2PuTcO6", "space_group": "Fm-3m", "property": "magnetic ground state among collinear orders", "method": {"name": "r²SCAN+U (U = 1 eV on Pu)", "program": "dft", "known_error": "Our tests don't give its error for the magnetic order of a compound of Np or Pu, and it can choose the wrong order, or give one to a crystal that really has none."}, "notes": ["The moments are spins alone, and a site's is that within a sphere whose radius is about 0.4 of its atom's shortest bond. That holds only a third to three quarters of a 4d or 5d ion's spin.", "The values with spin–orbit coupling rest on a further run, with no atom moved and the spins started along c. All the others leave it out. A small change in an actinide's spin doesn't show that the coupling matters little.", "The moments on plutonium are the spins alone, without the orbital moment, which opposes the spin and is usually as large or larger. The real moments on plutonium, and their order, may be quite different, or they may vanish."], "caution": "Some of these results are doubtful; see the notes after them.", "values": {"magnetic_order": "antiferromagnetic", "kind_of_order_is_decided_in_this_method": true, "net_moment_μB_per_formula_unit": 0.0, "site_moments_μB": {"Pu": [3.49, -3.49], "Tc": [1.64, -1.64], "O": [0.07, -0.07, 0.02, -0.02]}, "with_spin_orbit": {"sizes_of_spin_moments_μB": {"Pu": 3.33, "Tc": 1.64}}, "without_it_on_the_same_k_points": {"sizes_of_spin_moments_μB": {"Pu": 3.49, "Tc": 1.64}}, "list_of_orders": [{"order": "the ground state's order (spins opposed in 2/3 of the Pu–Tc pairs at 4.23 Å)", "energy_meV_per_magnetic_atom": -70}, {"order": "spins opposed in 3/4 of the Pu–Tc pairs at 4.23 Å", "energy_meV_per_magnetic_atom": -66}, {"order": "Pu opposed to Tc (spins opposed in all of the Pu–Tc pairs at 4.23 Å)", "energy_meV_per_magnetic_atom": -57}, {"order": "spins opposed in 1/3 of the Pu–Tc pairs at 4.23 Å", "energy_meV_per_magnetic_atom": -54}, {"order": "parallel spins", "energy_meV_per_magnetic_atom": 0}]}, "structure": {"cell": {"a": 8.445}, "sites": [["Ba", "8c", 0.25, 0.25, 0.25], ["Pu", "4a", 0, 0, 0], ["Tc", "4b", 0.5, 0.5, 0.5], ["O", "24e", 0.2614, 0, 0]], "relaxed_in": "r²SCAN+U (U = 1 eV on Pu)", "starting_structure": "a calculated one from the Alexandria database"}, "ground_state": {"method": "r²SCAN+U", "program": "dft", "energy_above_hull_meV_per_atom": 5}, "notes_on_the_results": {"notes": ["By their coarse meshes of k-points, the list's energies can be several meV off.", "Spins are opposed in 2/3 of the Pu–Tc pairs at 4.22 Å and in 2/3 of the Pu–Pu pairs at 5.97 Å. The spins form alternating (110) layers, 3.0 Å apart. The pairs that O bridges at over 140° are Pu–O–Tc at 4.22 Å (180°), 2/3 opposed.", "This is the lowest state found from seven collinear starts. The list's distances and energies, per Pu or Tc atom, are from rougher runs with fewer k-points, on the structure relaxed from parallel spins. With the two compared states relaxed and with the full k-points, this state lies 75 meV per Pu or Tc atom below parallel spins. The list leaves out further states, from −44 up.", "An order of the f orbitals strains the crystal by up to 0.4% and shifts atoms by up to 0.02 Å, which is averaged out in the structure that is given.", "The electrons with a U may settle in several states, and this is the lowest that a search found in this cell. The orbitals with a U have less symmetry than the starting structure, and the atoms were free to follow. A run that starts from free atoms' orbitals, with high parallel spins, ends instead in another insulating state. That lies 11 meV per atom above the lowest state that a search of the orbitals finds, with both on a starting guess that a learned potential had relaxed and DFT hadn't.", "The crystal has moments on Tc, which has no U, and in our tests on such compounds the gap in r²SCAN+U was typically a third of HSE06's."]}}